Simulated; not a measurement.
{"fragment": "I", "formula": "I", "face": "TiN(100)", "about": "Part of a network of reactions for the thermal atomic layer deposition of TiN on itself. The slab was cut from the crystal at rev-vdW-DF2's lattice (a = 4.230 Å), and is 6.4 Å thick, with its lowest 50% of atoms held and N and Ti outermost. In rev-vdW-DF2 it had the lowest surface energy of 6 endings with the film's own formula, of 6 low-index faces that aren't polar, each in its smallest cell. In rev-vdW-DF2's tests of this slab with Cl, CO and an adatom, a finer k-mesh than the energies' moved an energy of adsorption by up to 0.03 eV (1.4%), a wider cell (where the site was the same) by 0.010 eV (0.5%), and more held layers by 0.12 eV (6.2%), where the percentages are of those energies' mean size. Its low work function can bring the program's warning of density in the vacuum, but 7.5 Å more vacuum moved the energies of NH₃, NH₂ and Br by under 0.001 eV (0.1% of their binding). Vibrations are taken on a rigid slab, so by the reduced mass the stretch of a bond to one of its N, other than H's, can be a quarter or more too low.", "method": "Plane-wave PAW DFT. rev-vdW-DF2 made the structures and vibrations, from starts that learned potentials proposed, and r²SCAN+rVV10, optB88-vdW and RPBE are single points on those structures. optB88-vdW is close kin to rev-vdW-DF2, so their agreement shows little, and RPBE has no dispersion, so it binds large fragments too weakly. A star marks what is adsorbed. Each fragment is alone in its cell on a clean face, where a film that grows is crowded and rough. Energies are electronic, with no zero-point energy unless they say so. The slab is Ti48N48, with its lowest 48 atoms held, in a cell of 1.07 nm² by 22.5 Å, with a dipole correction. Its k-mesh is 2×2 shifted for structures and 3×3 for energies, which are extrapolated from a Gaussian smearing of 0.2 eV. Each energy had a search for lower electronic states. rev-vdW-DF2's also tested for a magnet, and the other methods have spin only where it found one. Free molecules and solids were relaxed in rev-vdW-DF2 too, in cells and meshes of their own, and each method has one cutoff for them and the slab. Atoms count as bonded within 1.22 times the sum of their covalent radii plus 0.1 Å, and hollows of different stacking aren't told apart. Wavenumbers are with the slab held still, so by the reduced mass the stretch of a bond to one of its atoms is too low, by up to about half where that atom is much the lighter.", "search": "The learned potential PET-MAD relaxed 32 starts, which were made by docking it at random sites. Another learned potential relaxed 48 more starts. DFT relaxed 2 of the proposed structures.", "known_errors": ["Against 9 binding energies of H, O and small molecules on Ru, Rh and Ir, derived from measurements, the mean absolute error was 0.33 eV (29% of the mean size) in rev-vdW-DF2, 0.49 (43%) in r²SCAN+rVV10, 0.33 (29%) in optB88-vdW and 0.29 (25%) in RPBE. In rev-vdW-DF2, all of them were too strong. RPBE's error is mostly that of NH₃ and two alkanes, which it binds too weakly or not at all. In rev-vdW-DF2, 7 differences between them of over 0.2 eV (0.61 on average) were 25% off, and 100% had the right sign. So rev-vdW-DF2 missed our pass mark (0.2 eV and 25%, with differences under 50% off and 85% right in sign). Trends between faces are barely tested. No measured case had a halogen, a precursor or a large ligand, or was on Mo or a compound.", "A random 75 early fragments were searched again, about three times as hard and from another seed. In rev-vdW-DF2 that found a state over 0.1 eV lower (3% of a mean formation energy) in 6 of them, by at most 0.8 eV. The larger ones among them had had about 50 to 65 starts on PET-MAD, where later ones have 112."], "adsorption_energy_eV": {"reaction": "I(g) → I*", "unpaired_electrons_in_the_gas": 1, "rev-vdW-DF2": -2.98, "r²SCAN+rVV10": -3.23, "optB88-vdW": -3.05, "RPBE": -2.56, "range": "0.67 eV, 23% of their mean size (0.25 eV without RPBE)", "signs": "agree"}, "formation_energy_eV": {"reaction": "HI(g) → I* + 0.5 H2(g)", "rev-vdW-DF2": -1.85, "r²SCAN+rVV10": -2.14, "optB88-vdW": -1.97, "RPBE": -1.53, "range": "0.61 eV, 33% of their mean size (0.29 eV without RPBE)", "signs": "agree"}, "desorption": {"about": "Whole, by detailed balance with an ideal gas, assuming that every collision sticks with no barrier, on 15 sites a nm². It may react sooner. The adsorbate's atoms vibrate harmonically on a rigid slab, with imaginary modes and those under 50 cm⁻¹ raised to that, which understates the entropy of what is loosely bound.", "°C": [200, 300, 400], "rev-vdW-DF2_zero_point_change_on_adsorbing_eV": 0.01, "free_energy_of_adsorption_at_10_Pa_eV": {"rev-vdW-DF2": [-2.0, -1.8, -1.59], "r²SCAN+rVV10": [-2.25, -2.05, -1.85], "optB88-vdW": [-2.07, -1.87, -1.67], "RPBE": [-1.58, -1.38, -1.18]}, "log10_rate_constant_per_s": {"rev-vdW-DF2": [-17.4, -12.0, -8.2], "r²SCAN+rVV10": [-20.1, -14.2, -10.1], "optB88-vdW": [-18.2, -12.6, -8.7], "RPBE": [-13.0, -8.3, -5.0], "range": [7.1, 5.9, 5.1], "range_without_RPBE": [2.7, 2.2, 1.9]}}, "in_rev-vdW-DF2": {"bonded": "I to 1 Ti", "bonds_to_the_slab_Å": {"I1–Ti(s)": [2.79]}, "bader_charge_e": -0.62, "work_function_eV": {"clean": 3.17, "with_it": 4.35}, "d_band_centre_of_the_bonded_atoms_when_clean_eV": 0.79, "largest_move_of_a_slab_atom_Å": 0.16, "wavenumbers_cm-1": "28 28 108", "structure_Å": "I1 0.00 0.00 2.80; Ti(s) 0.00 0.00 0.01"}, "run_times": ["a search for a fragment's poses with the learned potential PET-MAD (97 atoms): 65 s on 16 vCPUs (Intel Xeon).", "relaxations with a learned potential, and not DFT (97 atoms): 4 s on one shared H100.", "rev-vdW-DF2 relaxation of a slab, 3 runs (96 to 97 atoms): 61 to 108 s each on 16 vCPUs (AMD EPYC, Intel Xeon).", "rev-vdW-DF2 single point on a slab, with a search for lower electronic states, 3 runs (96 to 97 atoms): 50 to 317 s each on 16 vCPUs (AMD EPYC, Intel Xeon).", "r²SCAN+rVV10 single point on a slab, with a search for lower electronic states, 2 runs (96 to 97 atoms): 131 to 467 s each on 16 vCPUs (AMD EPYC, Intel Xeon).", "optB88-vdW single point on a slab, with a search for lower electronic states, 2 runs (96 to 97 atoms): 60 to 105 s each on 16 vCPUs (AMD EPYC, Intel Xeon).", "RPBE single point on a slab, with a search for lower electronic states, 2 runs (96 to 97 atoms): 47 to 198 s each on 16 vCPUs (Intel Xeon).", "rev-vdW-DF2 force constants of an adsorbate by finite differences in the DFT code (97 atoms): 95 s on 16 vCPUs (AMD EPYC)."]}